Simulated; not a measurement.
{"formula": "TaMn2Al5", "space_group": "I4/mmm", "property": "electric field gradients and quadrupole couplings", "method": {"name": "r²SCAN", "program": "dft", "known_error": "In our tests on 74 crystals, none a known magnet or with a U, 83 quadrupole couplings lay typically 10% from the measured ones, but small ones can be far off, and in four salts with nearly degenerate d orbitals Fe's Mössbauer splittings were mostly 1.6 to 3 times too large."}, "notes": ["The gradients are for atoms at rest. Vzz is the tensor's principal value of largest size. A coupling is the size of eQVzz/h, for the isotope's tabulated quadrupole moment Q (Stone, IAEA, INDC(NDS)-0833, 2021). A site's number counts its element's sites in the structure's order.", "Spin–orbit coupling is left out, which can move the gradients at and beside Ta. In our tests it moved some heavy elements' by next to nothing, and Bi's in Bi₂Se₃ by over half.", "The gradients are those of the magnetic state, whose order, uneven filling of the orbitals or slight distortion can give a site a gradient or an asymmetry that the structure's symmetry forbids. Where it makes a site's atoms differ, the largest is given. An NQR line leaves out the hyperfine field of that order, which would split it.", "The remaining notes are on the crystal's structure and ground state.", "r²SCAN can give a metal moments that are too large, or that the real one lacks, and can choose the wrong order."], "caution": "Some of these results are doubtful; see the notes after them.", "values": {"sites": {"Ta": {"Vzz_1e21_V_per_m2": -7.47, "asymmetry": 0.0, "isotope": "181Ta", "quadrupole_coupling_size_MHz": 572, "highest_NQR_line_MHz": 123}, "Mn": {"Vzz_1e21_V_per_m2": 4.35, "asymmetry": 0.0, "isotope": "55Mn", "quadrupole_coupling_size_MHz": 34.7, "highest_NQR_line_MHz": 10.4}, "Al1": {"Vzz_1e21_V_per_m2": 3.06, "asymmetry": 0.0, "Vzz_axis": "along c", "isotope": "27Al", "quadrupole_coupling_size_MHz": 10.8, "highest_NQR_line_MHz": 3.25}, "Al2": {"Vzz_1e21_V_per_m2": 1.37, "asymmetry": 0.33, "Vzz_axis": "at right angles to c", "isotope": "27Al", "quadrupole_coupling_size_MHz": 4.86, "highest_NQR_line_MHz": 1.43}}}, "structure": {"cell": {"a": 3.889, "c": 15.355}, "sites": [["Ta", "2a", 0, 0, 0], ["Mn", "4e", 0, 0, 0.2457], ["Al", "2b", 0, 0, 0.5], ["Al", "8g", 0, 0.5, 0.136]], "relaxed_in": "r²SCAN", "starting_structure": "a calculated one from the Alexandria database"}, "ground_state": {"method": "r²SCAN", "program": "dft", "energy_above_hull_meV_per_atom": 38, "magnetic_order": "ferromagnetic"}, "notes_on_the_results": {"notes": ["By Löwdin's projections, Al1's p orbital along the axis of Vzz holds 0.60 electrons, and the two across it 0.77 each on average; Al2's p orbital along the axis of Vzz holds 0.73 electrons, and the two across it 0.82 each on average. These counts move charge from anions to cations, so they compare only between sites with like neighbours, and to about 0.03 electron. In our tests an imbalance of under 0.2 electron followed the gradient poorly.", "At Ta and Mn, a coarser mesh of k-points may change the gradient by up to a quarter, or by 0.04 × 10²¹ V/m² where it is small."]}, "run_times": {"this_property": ["r²SCAN single point with electric field gradients, 2 runs (8 atoms, spin-polarised): 21 s (1,728 k-points) and 38 s (3,456 k-points) on 16 vCPUs (AMD EPYC).", "r²SCAN single point (8 atoms, 784 k-points, spin-polarised): 48 s on 4 vCPUs (AMD EPYC).", "Together these used 19 vCPU-minutes."]}}